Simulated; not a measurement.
{"formula": "TiBr3", "space_group": "P-1", "property": "orbital make-up of the electronic states", "method": {"name": "r²SCAN+U+rVV10 (U = 1.4 eV on Ti), with Löwdin's projections of the states", "program": "our DFT code", "known_error": "In our tests on eleven compounds of Cr to Ni, VASP's U, which acts on other orbitals than our DFT code's, gave the d states 1 to 9 points more of the valence edge, in one made the lowest empty state another band's, and moved the d states' centre up by up to 0.4 eV and the anion's p down by up to 0.6 in the five where those were compared, while another choice of orbitals often changes a share by 10 to 60% of itself."}, "notes": ["Our DFT code projects the states on free atoms' orbitals, made orthogonal by Löwdin's method, and our own script averages over energy, so counts and shares are approximate.", "A shell's centre is the mean energy of the middle 80% of its filled states, over all its element's atoms, and its marks are the means around their 10% and 90% points. Its count includes its share of the bonds, so a formally empty shell has one too.", "Energies are from the valence-band top, and states are counted down to −17 eV. A shell may have gaps between its marks, so its centre is a mean and needn't be a level. Weight in a distant band can pull a mark far out, and the centre too.", "The U lowers the filled states of the shell that it acts on and raises the empty ones, so these figures depend on its size.", "The shares of the highest filled and the lowest empty state are means over any states that are degenerate with them. Those within 0.3 eV can differ, since a flatter band nearby can outweigh that state.", "The rest of the states lies in shells that aren't named, such as most elements' outer s, or in no orbital, as between the atoms. Most metals' empty p shells aren't projected on, so their neighbours' counts and shares take in part of that weight.", "These states are calculated without spin–orbit coupling, which would split Br 4p.", "The remaining notes are on the crystal's structure and ground state.", "In our tests on five chlorides and bromides, the gap in r²SCAN with a U was up to 1.5 eV too narrow.", "r²SCAN+U+rVV10 can choose the wrong magnetic order, or give one to a crystal that really has none.", "A U can give moments to a compound with one d electron that really has none, as it does the metal SrVO₃, and VO₂, whose ions really pair.", "With a U, an order of the d orbitals can distort a crystal far more than it really does."], "caution": "The crystal's structure or ground state is in some doubt; see the notes after the results.", "structure": {"cell": {"a": 6.449, "b": 6.59, "c": 7.203, "alpha": 90.98, "beta": 116.03, "gamma": 119.29}, "sites": [["Ti", "2i", 0.1632, 0.3258, 0.0007], ["Br", "2i", 0.014, 0.4308, 0.2409], ["Br", "2i", 0.3105, 0.0794, 0.2406], ["Br", "2i", 0.3351, 0.2698, 0.7589]], "relaxed_in": "r²SCAN+U+rVV10 (U = 1.4 eV on Ti)", "starting_structure": "a measured one from the Crystallography Open Database"}, "values": {"filled_shells": {"Ti 3d": {"electrons_per_atom": 2.5, "centre_eV": -2.11, "lower_mark_eV": null, "upper_mark_eV": -0.1}, "Br 4p": {"electrons_per_atom": 5.4, "centre_eV": -2.64, "lower_mark_eV": -4.1, "upper_mark_eV": -1.3}}, "shares_within_0.3_eV_of_the_valence_band_top_percent": {"Ti 3d": 75, "Br 4p": 24, "the rest": 1}, "shares_within_0.3_eV_of_the_conduction_band_bottom_percent": {"Ti 3d": 87, "Br 4p": 12, "the rest": 2}, "shares_of_the_highest_filled_state_percent": {"Ti 3d": 76, "Br 4p": 23, "the rest": 1}, "shares_of_the_lowest_empty_state_percent": {"Ti 3d": 87, "Br 4p": 11, "the rest": 2}, "other_spins_edge_below_the_valence_band_top_eV": 0.98, "other_spins_edge_above_the_conduction_band_bottom_eV": 0.6, "top_and_bottom_have_opposite_spins": false}, "ground_state": {"method": "r²SCAN+U+rVV10", "program": "our DFT code", "energy_above_hull_meV_per_atom": 0, "magnetic_order": "ferromagnetic", "kind_of_order_is_decided_in_this_method": false}, "notes_on_the_results": {"notes": ["Part of Ti 3d lies far down, among the s bands, which pull its lower mark down to −5.8 eV, so that isn't given as a value.", "The remaining notes are on the crystal's structure and ground state.", "The crystal's relaxation began in space group R-3 with 8 atoms in the primitive cell, and didn't keep that symmetry.", "The magnetic order is undecided, since the lowest states are too close to rank with confidence.", "The gap depends on the order: in r²SCAN+U+rVV10 and on the same k-points, another state, with opposed spins and no net moment, has a gap that is 0.09 eV wider.", "The electrons with a U may settle in several states, and this is the lowest that a search found in this cell."]}, "run_times": {"this_property": ["Our DFT code, r²SCAN+U+rVV10 single point with density of states (8 atoms, 100 k-points, 1,080-point k-mesh for the density of states, spin-polarised): 90 s on 16 vCPUs (AMD EPYC)."]}}